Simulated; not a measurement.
{"formula": "SrMg9Zn3", "space_group": "C2/m", "property": "optical response and colour of a metal", "method": {"name": "r²SCAN", "program": "dft", "known_error": "In our tests on 21 metals, its reflectance near 633 nm missed the measured one by 4 percentage points in the median, but by 19 to 28 in copper, TiN and AuAl₂, and in an earlier test by 38 in VN."}, "notes": ["The spectrum is that of independent particles, without local fields or spin–orbit coupling. The free electrons' damping isn't calculated, but taken as 0.1 eV. The transitions between bands are smeared by 0.1 eV, and their lifetimes, which would smooth peaks and dips, are left out.", "A reflectance is a flat surface's at normal incidence, and the colour is that of its mirror reflection in daylight. They and ε are means over polarisations. The film is free-standing and has that mean ε, and the sunlight is AM1.5G. The sphere is far smaller than the wavelength, and a value for a range is a mean over photon energy.", "The lowest plasmon is taken as the first energy at which ε₁ rises through zero with an ε₂ under 2, or under 5 if that zero is sharp. The strongest peak of energy loss can lie far higher. Over 8 eV ε₁ often grazes zero, so the plasmon can be many eV wide, and another zero could have counted. Its energy hasn't been tested against measurement."], "structure": {"cell": {"a": 5.617, "b": 14.251, "c": 7.538, "beta": 110.44}, "sites": [["Sr", "2a", 0, 0, 0], ["Mg", "2c", 0, 0, 0.5], ["Mg", "8j", 0.0978, 0.3883, 0.2145], ["Mg", "8j", 0.1668, 0.1794, 0.3437], ["Zn", "2d", 0, 0.5, 0.5], ["Zn", "4e", 0.25, 0.25, 0]], "relaxed_in": "r²SCAN", "starting_structure": "a calculated one from the Alexandria database"}, "values": {"unscreened_plasma_energy_of_free_electrons_eV": 4.83, "least_unscreened_plasma_energy_over_polarisations_eV": 4.31, "polarisation_of_plasmon_and_onset": "in the direction in which the crystal conducts best", "lowest_plasmon_eV": 10.99, "interband_onset_eV": null, "reflectance_percent": {"450 nm": 80, "550 nm": 80, "633 nm": 80, "650 nm": 80}, "permittivity_at_633_nm": {"ε1": -24, "ε2": 18}, "interband_ε2": {"0.5 eV": 140, "0.75 eV": 76, "1 eV": 57, "1.25 eV": 45, "1.5 eV": 32, "2 eV": 17, "3 eV": 6.0, "5 eV": 1.4}, "plasmonic_quality_−ε1/ε2_at_633_nm": 1.3, "colour_CIELAB": {"L*": 92, "a*": 0, "b*": 0, "C*": 0}, "sunlight_absorbed_by_an_opaque_piece_percent": 19, "daylight_through_a_10_nm_film_percent": 21, "width_of_hyperbolic_range_eV": 0.0, "absorption_of_a_small_sphere_in_water_um2_per_um3": {"400 to 700 nm": 9.6, "700 to 1350 nm": 2.3}, "mean_interband_ε2_from_800_to_2500_nm": 63}, "ground_state": {"method": "r²SCAN", "program": "dft", "energy_above_hull_meV_per_atom": 12, "magnetic_order": "none"}, "notes_on_the_results": {"notes": ["The free electrons' plasma energy is 4.83 eV (5.6 at 5° from a, 4.5 nearly perpendicular to the ab plane and 4.3 along b). The plasmon is given for light polarised in the direction in which the crystal conducts best. With the transitions between bands, the lowest plasmon lies at 10.99 eV, where that polarisation's ε₁ rises through zero and ε₂, with the free electrons' part, is 0.19.", "For light polarised in the direction in which the crystal conducts best, the ε₂ of the transitions between bands is already over 1 at 0.3 eV, the lowest energy that is looked at, so no onset is given. A clear window, in which it stays under 1 just above the plasmon, is looked for only where the plasmon lies under 5 eV.", "At 633 nm, depending on the polarisation, the reflectance runs from 78 to 83%, a contrast of 4 points by the unrounded values.", "The absorption of a small sphere of it in water has no strong, clear peak between 0.5 and 5 eV, but rises to 332 μm² per μm³ by 5 eV. The sphere's plasmon needs ε₁ near −3.5 and a small ε₂."]}, "run_times": {"this_property": ["r²SCAN single point with independent-particle optics (13 atoms, 240 k-points, 156 bands, k·p interpolation between the k-points): 75 s on 16 vCPUs (AMD EPYC)."]}}